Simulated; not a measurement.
{"formula": "CaMg2Au4", "space_group": "I4/mmm", "property": "Mössbauer parameters", "of": {"nucleus": "197Au"}, "method": {"name": "r²SCAN", "program": "dft", "known_error": "Those of linear gold(I) were 11 to 38% too small, and those of square-planar gold(III) up to 1.9 mm/s off, most of all where the measured one is near zero."}, "notes": ["Spin–orbit coupling is left out, which can move the gradients at and beside Au. In our tests it moved some heavy elements' by next to nothing, and Bi's in Bi₂Se₃ by over half.", "The line was fitted to shifts from −1.47 to +2.45 mm/s, so one outside that range may be further off."], "values": {"sites": {"Au": {"isomer_shift_mm_per_s": null, "quadrupole_splitting_mm_per_s": 1.57, "Vzz_1e21_V_per_m2": 14.5, "asymmetry": 0.37, "Vzz_axis": "at right angles to c (towards a neighbouring Ca)"}}}, "structure": {"cell": {"a": 7.003, "c": 5.591}, "sites": [["Ca", "2a", 0, 0, 0], ["Mg", "4d", 0, 0.5, 0.25], ["Au", "8h", 0.2997, 0.2997, 0]], "relaxed_in": "r²SCAN", "starting_structure": "a calculated one from the Alexandria database"}, "ground_state": {"method": "r²SCAN", "program": "dft", "energy_above_hull_meV_per_atom": 5, "magnetic_order": "none"}, "notes_on_the_results": {"notes": ["The parameters are for atoms at rest. Velocities are for the γ ray of 77.3 keV. The splitting has the sign of eQVzz, for the ground level's tabulated quadrupole moment Q of +547 mb (Stone, IAEA, INDC(NDS)-0833, 2021).", "At Au the isomer shift comes out as +4.26 mm/s.", "By Löwdin's projections in the DFT code, Au's d orbitals hold 9.78 electrons, and dxy + dx²−y² − (dxz + dyz)/2 − dz² is 0.00, with z along the axis of Vzz. These counts move charge from anions to cations, so they compare only between sites with like neighbours, and to about 0.03 electron. A positive imbalance makes Vzz more positive, but uneven p orbitals, which aren't counted, often outweigh it.", "The isomer shift is against a source in Pt, from the density at the nucleus by a straight line that is fitted to the measured shifts of 12 sites. It misses those by nearly a fifth of their range, so the shift isn't given as a value."]}, "run_times": {"this_property": ["r²SCAN single point with electric field gradients (7 atoms, 2,916 k-points): 28 s on 4 vCPUs (Intel Xeon).", "r²SCAN single point with electric field gradients on a coarser k-mesh as a check (7 atoms, 1,372 k-points): 28 s on 4 vCPUs (Intel Xeon).", "r²SCAN single point (7 atoms, 9×9×9 k-mesh): 16 s on 4 vCPUs (AMD EPYC).", "Together these used 4.8 vCPU-minutes."]}}